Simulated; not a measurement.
{"formula": "Gd2Pd2O5", "space_group": "P4_2/m", "property": "lattice thermal conductivity", "of": {"temperature_K": 300}, "method": {"name": "the phonons' Boltzmann equation with three-phonon, four-phonon and isotope scattering but none by spins, and wave-like tunnelling between branches, on forces from r²SCAN", "program": "The DFT code, phono3py 4.13 and FourPhonon 1.3, with our own scripts for the force constants", "known_error": "In our test of r²SCAN near 300 K on 44 crystals that are bonded in three dimensions, it lay typically 13% above single crystals' measured values and 50% above polycrystals', and one in ten was off by a factor of 2. None of those was a metal or a magnet, or held hydrogen."}, "notes": ["The crystal is taken as perfectly ordered, and any mixing of its elements on one kind of site, as in a solid solution, would usually lower the conductivity, and greatly if their masses differ widely.", "The conductivity is a mean over directions, for the perfect lattice as it is at 0 K, whether or not that survives to this temperature.", "The force constants were fitted to the forces in 78 randomly displaced supercells, with Born charges found by perturbation theory with PBEsol, on the crystal as relaxed in that.", "The forces are those of the antiferromagnetic state that was calculated, at 0 K. Heat that the spins carry is left out, and so is their scattering of phonons. That scattering would lower the lattice's part, above all where the spins are disordered. In our test at 300 K, MnF₂, MnO and MnTe, and NiO and Fe₂O₃ with a U, came out at 0.7 to 1.4 times their measured conductivities, but Cr₂O₃ at 3.4 times.", "The strongest bonds set the cubic forces' share, which says little of a loosely held atom.", "The carriers' medians are weighted by the heat that each mode carries, and that of the free path needn't be the product of the other two. These medians follow whichever modes still carry the heat, so more scattering can raise them.", "Branches are counted from the lowest at each wavevector.", "The phonons' mesh has 441 wavevectors, and a listed mode's share of the heat is that of all its equivalent wavevectors together. The modes nearest Γ also stand for the longer waves that the mesh misses, so their shares, and those of the lowest frequencies, depend on the mesh.", "Tunnelling between branches is in the conductivity, and is left out of the shares of the heat and of the medians.", "The heat capacity and the diffusivity too are the vibrations' alone.", "Wavevectors q are in the reciprocal axes of the conventional cell.", "The remaining notes are on the crystal's structure and ground state.", "The gap in r²SCAN is typically 20 to 30% too narrow, by our tests.", "r²SCAN can choose the wrong magnetic order, or give one to a crystal that really has none."], "structure": {"cell": {"a": 6.472, "c": 5.507}, "sites": [["Gd", "4j", 0.1046, 0.2583, 0], ["Pd", "4j", 0.4043, 0.6997, 0], ["O", "2e", 0, 0, 0.25], ["O", "8k", 0.1919, 0.6029, 0.2417]], "relaxed_in": "r²SCAN", "starting_structure": "a guess, made by putting other elements into another crystal's structure, and relaxing or resizing it with learned potentials"}, "values": {"conductivity_W_per_m_K": 6.6, "conductivity_by_axis_W_per_m_K": {"a": 5.8, "b": 5.8, "c": 8.2}, "isotopically_pure_conductivity_W_per_m_K": 6.7, "conductivity_in_100_nm_grains_W_per_m_K": 4.0, "conductivity_by_axis_within_one_100_nm_grain_W_per_m_K": {"a": 3.3, "b": 3.3, "c": 5.4}, "frequency_below_which_heat_is_carried_in_100_nm_grains_cm-1": {"50%": 70, "90%": 224}, "percent_of_heat_by_the_lowest_three_branches_in_100_nm_grains": 59, "lattice_thermal_diffusivity_mm2_per_s": 2.5, "isochoric_heat_capacity_MJ_per_m3_K": 2.6, "heat_carriers": {"median_free_path_nm": 59, "median_speed_km_per_s": 3.0, "median_lifetime_ps": 18, "percent_of_heat_capacity_that_carries_half_the_heat": 0.56}, "frequency_below_which_heat_is_carried_cm-1": {"50%": 50, "90%": 164}, "percent_of_heat_by_frequency_cm-1": {"0 to 50": 47, "50 to 100": 32, "100 to 150": 9, "150 to 200": 5, "200 to 250": 1, "250 to 300": 0, "300 to 350": 1, "over 350": 5}, "percent_of_heat_by_branch": {"1": 15, "2": 34, "3": 26, "4": 2, "5": 2, "6": 1, "7 to 54": 20}, "modes_that_carry_the_most_heat": [{"branch": 3, "at": "q = (1/7, 0, 0)", "equivalent_wavevectors": 4, "frequency_cm-1": 38, "speed_km_per_s": 5.2, "lifetime_ps": 52, "percent_of_heat": 7.0}, {"branch": 2, "at": "q = (1/7, 0, 1/9)", "equivalent_wavevectors": 8, "frequency_cm-1": 32, "speed_km_per_s": 3.2, "lifetime_ps": 84, "percent_of_heat": 6.9}, {"branch": 3, "at": "q = (0, 0, 1/9)", "equivalent_wavevectors": 2, "frequency_cm-1": 41, "speed_km_per_s": 5.9, "lifetime_ps": 78, "percent_of_heat": 5.8}, {"branch": 2, "at": "q = (1/7, 0, 0)", "equivalent_wavevectors": 4, "frequency_cm-1": 20, "speed_km_per_s": 3.9, "lifetime_ps": 72, "percent_of_heat": 5.3}, {"branch": 2, "at": "q = (1/7, 1/7, 1/9)", "equivalent_wavevectors": 8, "frequency_cm-1": 38, "speed_km_per_s": 3.2, "lifetime_ps": 48, "percent_of_heat": 3.5}, {"branch": 3, "at": "q = (1/7, 0, 1/9)", "equivalent_wavevectors": 8, "frequency_cm-1": 50, "speed_km_per_s": 4.9, "lifetime_ps": 18, "percent_of_heat": 3.5}, {"branch": 3, "at": "q = (1/7, 1/7, 0)", "equivalent_wavevectors": 4, "frequency_cm-1": 54, "speed_km_per_s": 4.9, "lifetime_ps": 28, "percent_of_heat": 2.8}, {"branch": 1, "at": "q = (1/7, 0, 1/9)", "equivalent_wavevectors": 8, "frequency_cm-1": 24, "speed_km_per_s": 3.1, "lifetime_ps": 34, "percent_of_heat": 2.7}], "heat_capacity_weighted_anharmonic_linewidth_percent_of_frequency": 1.4, "cubic_forces_at_classical_thermal_displacements_percent_of_harmonic": 16, "four_phonon_percent_of_heat_carrying_phonons_scattering": 6, "tunnelling_percent_of_conductivity": 5}, "ground_state": {"method": "r²SCAN", "program": "dft", "energy_above_hull_meV_per_atom": 0, "magnetic_order": "antiferromagnetic"}, "notes_on_the_results": {"notes": ["The conductivity would be 7% higher without four-phonon scattering, and unchanged in the relaxation-time approximation.", "Our own correction for the longest sound waves, which phono3py's mesh samples poorly, gives 16% of the conductivity.", "The grains' walls are taken to scatter every phonon. The conductivity in grains includes 0.31 W/(m K) of tunnelling, which was calculated again with the walls' scattering added to the modes' widths. The values by axis within one grain include tunnelling.", "Tunnelling isn't calculated again for the mean values without four-phonon scattering and with one isotope of each element, but is held at 0.31 W/(m K).", "By the fitted force constants, the lowest optical mode at Γ is 96 cm⁻¹, moving the atoms mostly along c, with 85% of its kinetic energy on Gd; and the lowest mode of the waves that double the cell, at X, is 51 cm⁻¹, moving the atoms mostly along c, with 86% of its kinetic energy on Gd. A mode can be low because its atoms are heavy, so these shares needn't show which atom is held most loosely.", "A separate calculation of its harmonic spectrum, by frozen waves, found no imaginary mode at its own wavevectors."]}, "run_times": {"this_property": ["Drawing of randomly displaced supercells: 3 s on 4 vCPUs (AMD EPYC).", "r²SCAN single point, 82 runs (spin-polarised): from 28 s (54 atoms, 2×2×2 k-mesh) to 4.0 min (90 atoms, 18 k-points) on 16 vCPUs, summing to 1.8 h.", "PBEsol single point (18 atoms, 36 k-points, spin-polarised): 22 s on 4 vCPUs (Intel Xeon).", "PBEsol single point (18 atoms, 160 k-points, spin-polarised): 21 s on 16 vCPUs (Intel Xeon).", "PBEsol relaxation (18 atoms, 36 k-points, spin-polarised, 6 steps): 13 s on 16 vCPUs (Intel Xeon).", "PBEsol single point with band energies, 2 runs (18 atoms, 160 k-points, spin-polarised): 27 s (bands at 35 k-points) and 29 s (bands at 114 k-points) on 16 vCPUs (Intel Xeon).", "PBEsol DFPT permittivity and Born charges with their ground state (18 atoms, 96 k-points, further k-points of its own for the field's response, spin-polarised): 98 s on 16 vCPUs (Intel Xeon).", "phono3py and FourPhonon, phonon Boltzmann transport with three-phonon scattering and randomly sampled four-phonon processes, after a fit of force constants to given forces (18 atoms, 441 three-phonon q-points): 5.3 min on 16 vCPUs (AMD EPYC).", "Together these used 31 vCPU-hours."]}}